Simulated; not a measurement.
{"material": "A free film of monoclinic (P2₁/c) Hf0.5Zr0.5O2 with (010) faces, 6 layers of cations thick, at its crystal's own lattice, with 1 × (3 O replaced by 2 N) on each face of the cell", "series": ["A free film of monoclinic (P2₁/c) Hf0.5Zr0.5O2 with (010) faces, 6 layers of cations thick, at its crystal's own lattice, with both faces ended alike. What changes is the ending.", "A free film of Hf0.5Zr0.5O2 with faces that come from the fluorite cube's {100}, 6 layers of cations thick, at its crystal's own lattice, with 1 × (3 O replaced by 2 N) on each face of the cell. What changes is the phase and its face.", "A free film of a compound in the phase monoclinic (P2₁/c) with (010) faces, 6 layers of cations thick, at its crystal's own lattice, with 1 × (3 O replaced by 2 N) on each face of the cell. What changes is the compound."], "method": "Plane-wave PAW DFT in VASP 6.6.1, with static nuclei and a 600 eV cutoff, on a neutral periodic film of Zr6Hf6O18N4 with 14 Å of vacuum and a dipole correction. It was cut from the crystal's r²SCAN+rVV10 structure (indexed on a cell of 5.107, 5.209 and 5.268 Å at 90.0°, 99.2° and 90.0°), with a face of 5.107 × 5.268 Å at 80.8°. Hf and Zr fill alternate planes, which cross the film. Energies are on a 2×2 k-mesh that is shifted off Γ. Levels are on a 2×2 one with Γ, which can miss a band's edge, and so are HSE06's energies, as differences from r²SCAN+rVV10's. One-shot HSE06 is HSE06's energy and levels on r²SCAN+rVV10's orbitals, without self-consistency. There is no vibrational energy, substrate or electrode. The learned potential PET-MAD, with an electrostatic term of ours, relaxed 1343 arrangements of a face on 1 cut of the crystal, with the inside held, and then 43 whole films. It also relaxed 2 starts made from the forms that like films take at another thickness or strain, in a smaller cell or in a like compound, or from its own with Hf and Zr exchanged. This film comes from such a start. With steps from PET-MAD, r²SCAN+rVV10 relaxed 5 structures, and this is the lowest that keeps the phase. The others ended +0.10, +0.20, +0.32 and +0.42 eV from it. No larger cell was searched, and no other phase unless this film or a like one fell into it. Every atom was free, with no symmetry. The other functionals' values are single points on that structure and on its crystal's. By our own marks, a film keeps its phase if at most a twentieth of its middle layers' bonds break, as few are new, and as vectors they lie within 0.42 Å of the crystal's on average. A bond that moves by over 1.2 Å counts as broken.", "known_errors": ["We have no measured energy for this sort of ending.", "The crystals' ionisation energies in HSE06, one-shot or self-consistent, against 9 from photoemission on oxides and GaN: 7% off on average (our mark is 10%), and 3 are too large in size; the changes between them are 71% off (mark 50%), and 24 of 27 go the right way. This missed our marks.", "A search with twice the effort, from another seed, found a lower form, by over 0.02 J/m², in 3 of 34 films with an ending or moved ions that keep their phase. The largest gain was 0.09 J/m², or 8% of their mean surface energy.", "The records give the forms so found, but a film with no such start may have missed as much.", "In PBEsol, Quantum ESPRESSO's energies for each area differ from VASP's by 1.1% on average, in 82 of our bare films.", "On average over the 306 of our bare Hf0.5Zr0.5O2 films that had both, one-shot HSE06 differs from self-consistent HSE06 by 0.2% in the energy for each area, +0.05 eV (+0.6%) in the ionisation energy and +0.13 eV (+2.4%) in the gap."], "thickness_at_the_crystal's_density_nm": 1.56, "r²SCAN+rVV10_phase": "Of the 42 bonds that its middle has as cut, it has broken 0, and it has made 0 new. As vectors they lie 0.13 Å from the crystal's. The coordination there is 6.7. So it keeps its phase.", "energies": {"about": "The film's energy over that of its crystal and the gases, for the area of its two faces, so it's their mean. The cell takes up 4 NH3 and gives off 6 H2O, as free molecules at 0 K.", "surface_energy_J_per_m2": {"r²SCAN+rVV10": 5.355, "r²SCAN": 5.103, "PBEsol": 4.608, "LDA": 5.001, "one-shot HSE06": 4.705, "HSE06": 4.701, "spread_as_percent_of_the_main_value": 14}, "the_compound's_usual_phase": "monoclinic (P2₁/c)", "the_film's_energy_over_that_phase's_crystal_and_the_gases_meV_per_cation": {"r²SCAN+rVV10": 1479.5, "r²SCAN": 1409.9, "PBEsol": 1273.2, "LDA": 1381.8, "one-shot HSE06": 1300.0, "HSE06": 1299.0}, "coverage": "3.76 × (3 O replaced by 2 N) per nm²", "energy_of_the_change_from_the_bare_film_eV": {"for": "each (3 O replaced by 2 N)", "r²SCAN+rVV10": 6.079, "r²SCAN": 6.031, "PBEsol": 5.325, "LDA": 5.56, "one-shot HSE06": 5.553, "HSE06": 5.548, "methods_agree_on_the_sign": "yes"}}, "r²SCAN+rVV10_stress": {"about": "The film's stress beyond its crystal's, as the mean of its two faces. It's positive where a face would shrink, and x is along the cell's first axis.", "surface_stress_N_per_m": {"xx": -5.45, "yy": -2.82, "xy": 2.93}}, "levels_eV": {"the_top's_vacuum_over_the_bottom's": {"r²SCAN+rVV10": -0.09, "r²SCAN": -0.09, "PBEsol": -0.08, "LDA": -0.08, "HSE06": -0.1}, "about_the_edges": "Against the vacuum beside each face. The film's own edges are its last filled and first empty levels, wherever in the film they lie. The crystal's edges are those of the bulk, placed by the mean potential at the middle layers' cations, so they leave out surface states and confinement.", "the_film's_own_edges": {"r²SCAN+rVV10": {"top": {"ionisation_energy": 5.53, "electron_affinity": 2.79}, "bottom": {"ionisation_energy": 5.62, "electron_affinity": 2.88}, "gap": 2.74}, "one-shot HSE06": {"top": {"ionisation_energy": 6.08, "electron_affinity": 2.5}, "bottom": {"ionisation_energy": 6.16, "electron_affinity": 2.59}, "gap": 3.58}, "HSE06": {"top": {"ionisation_energy": 5.98, "electron_affinity": 2.49}, "bottom": {"ionisation_energy": 6.08, "electron_affinity": 2.59}, "gap": 3.49}}, "the_crystal's_edges": {"r²SCAN+rVV10": {"top": {"ionisation_energy": 6.15, "electron_affinity": 1.88}, "bottom": {"ionisation_energy": 6.23, "electron_affinity": 1.97}, "gap": 4.27}, "one-shot HSE06": {"top": {"ionisation_energy": 6.88, "electron_affinity": 1.43}, "bottom": {"ionisation_energy": 6.96, "electron_affinity": 1.52}, "gap": 5.45}, "HSE06": {"top": {"ionisation_energy": 6.72, "electron_affinity": 1.37}, "bottom": {"ionisation_energy": 6.82, "electron_affinity": 1.47}, "gap": 5.35}}, "change_in_the_crystal's_ionisation_energy_from_the_bare_film_as_the_faces'_mean": {"r²SCAN+rVV10": -1.97, "one-shot HSE06": -1.97, "HSE06": -2.14, "methods_agree_on_the_sign": "yes"}}, "r²SCAN+rVV10_structure": {"about": "Coordinations are Hoppe's effective ones, with their weighted bond lengths. An anion's charge is Bader's, with its hydrogens'. A face's anions are those down to 1.2 Å under its outer layer of cations.", "space_group_within_0.05_A": "P1", "its_cut_leaves_two_like_faces": true, "the_crystal": {"coordination": 6.7, "bond_A": 2.134, "bader_charge_e": 2.66, "anions": ["4 O on 3 cations at 2.09 Å, -1.31 e", "4 O on 4 cations at 2.20 Å, -1.36 e"]}, "layers_of_cations_from_the_top": {"coordination": [4.8, 6.9, 6.7, 6.7, 6.8, 4.8], "bond_A": [2.046, 2.178, 2.135, 2.136, 2.171, 2.047], "bader_charge_e": [2.38, 2.59, 2.66, 2.66, 2.59, 2.38]}, "spacings_between_them_A": [2.146, 2.618, 2.599, 2.618, 2.158], "their_changes_from_the_crystal's_percent": [-17.6, 0.5, -0.2, 0.5, -17.1], "each_face's_anions_and_any_foreign_ones_inside": {"top": ["1 N on 4 cations at 2.15 Å, -1.71 e", "1 O on 2 cations at 1.99 Å, -1.28 e", "2 O on 4 cations at 2.20 Å, -1.38 e"], "bottom": ["1 N on 4 cations at 2.14 Å, -1.71 e", "1 O on 2 cations at 1.99 Å, -1.28 e", "2 O on 4 cations at 2.21 Å, -1.38 e"], "inside": ["2 N on 4 cations at 2.13 Å, -1.55 e"]}, "cell_A": [[5.107, 0.0, 0.0], [0.842, 5.201, 0.0], [0.0, 0.0, 28.8]], "fractional_positions": {"O": "0.0022 0.9997 0.7574; 0.9904 0.5108 0.6925; 0.4931 0.5073 0.6770; 0.0824 0.6159 0.6049; 0.5430 0.9860 0.5930; 0.5749 0.4860 0.5886; 0.0779 0.1436 0.5734; 0.9271 0.8213 0.5175; 0.4478 0.5125 0.5009; 0.4480 0.0083 0.4999; 0.9212 0.3228 0.4817; 0.0747 0.6452 0.4263; 0.5782 0.9849 0.4126; 0.5425 0.4923 0.4074; 0.0889 0.1120 0.3940; 0.4897 0.0049 0.3237; 0.9852 0.0183 0.3058; 0.9925 0.5160 0.2426", "Zr": "0.7681 0.2206 0.7124; 0.2683 0.2621 0.6323; 0.7270 0.2071 0.5381; 0.2788 0.2762 0.4477; 0.7361 0.2316 0.3603; 0.2202 0.3030 0.2891", "Hf": "0.2178 0.7978 0.7091; 0.7346 0.7317 0.6401; 0.2801 0.7766 0.5525; 0.7269 0.7069 0.4624; 0.2723 0.7584 0.3680; 0.7700 0.7263 0.2894", "N": "0.4980 0.0063 0.6882; 0.9923 0.0195 0.6626; 0.9972 0.5259 0.3374; 0.4996 0.5072 0.3122"}}, "run_times": ["a crystal's r²SCAN+rVV10 relaxation in VASP, with steps from PET-MAD, 5 runs (12 to 24 atoms): 246 to 776 s each on 16 vCPUs (AMD EPYC, Intel Xeon).", "a search of the faces with the learned potential PET-MAD, 5 runs (34 to 36 atoms): 128 to 451 s each on 16 vCPUs (AMD EPYC, Intel Xeon).", "a film's r²SCAN+rVV10 relaxation in VASP, with steps from PET-MAD, 6 runs (34 to 36 atoms): 516 to 986 s each on 16 vCPUs (AMD EPYC, Intel Xeon).", "relaxations with the learned potential PET-MAD, 5 runs (34 to 36 atoms): 21 to 41 s each on 8 vCPUs (AMD EPYC, Intel Xeon).", "a film's single points in VASP, in r²SCAN+rVV10, r²SCAN, PBEsol and the LDA, with Bader's charges by critic2, 2 runs (34 to 36 atoms): 500 to 613 s each on 16 vCPUs (Intel Xeon).", "a film's one-shot HSE06 single point in VASP, after one in r²SCAN+rVV10, 2 runs (34 to 36 atoms): 299 to 365 s each on 16 vCPUs (AMD EPYC, Intel Xeon).", "a film's HSE06 single point in VASP, after one in r²SCAN+rVV10, 2 runs (34 to 36 atoms): 1,974 to 2,130 s each on 32 vCPUs (AMD EPYC, Intel Xeon).", "a crystal's single points in VASP, in r²SCAN+rVV10, r²SCAN, PBEsol and the LDA, with Bader's charges by critic2 (12 atoms): 145 s on 8 vCPUs (Intel Xeon).", "a crystal's one-shot HSE06 single point in VASP, after one in r²SCAN+rVV10, 2 runs (12 atoms): 94 to 210 s each on 8 vCPUs (AMD EPYC, Intel Xeon).", "a crystal's HSE06 single point in VASP, after one in r²SCAN+rVV10 (12 atoms): 1,157 s on 16 vCPUs (AMD EPYC).", "a crystal's single points in VASP, in r²SCAN+rVV10, r²SCAN, PBEsol and the LDA, with Bader's charges by critic2 (12 atoms): 322 s on 16 vCPUs (AMD EPYC).", "a crystal's HSE06 single point in VASP, after one in r²SCAN+rVV10 (12 atoms): 929 s on 32 vCPUs (AMD EPYC).", "a molecule's r²SCAN+rVV10 relaxation in VASP, and its single points in the other functionals, 2 runs (3 to 4 atoms): 344 to 457 s each on 16 vCPUs (AMD EPYC, Intel Xeon)."]}